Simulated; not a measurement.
{"formula": "C10H8Cl2N2OSV", "space_group": "P-1", "property": "Bader charges", "method": {"name": "r²SCAN+rVV10, with Bader's analysis of the density", "program": "our DFT code", "known_error": "In our tests on over 100 crystals, our DFT code's and VASP's mean charges of an element differed by 0.01 e in the median, and by about 0.3 e at most, in perchlorates, where our DFT code's match a calculation with all the electrons."}, "notes": ["Sites are numbered by element in the order of the structure's list, and are given only where an element's atoms differ by 0.05 e or more.", "A Bader charge is not an oxidation state: in a salt it's usually smaller, and in an alloy it also counts how the atoms share the space.", "Our own script averages the atoms' charges, and gives any maximum of the density on a bond between two like atoms of a non-metal or metalloid to those atoms.", "The remaining notes are on the crystal's structure and ground state.", "Without a U, the gap in r²SCAN+rVV10 of a compound with moments on an open d shell can be several times too narrow.", "r²SCAN+rVV10 can choose the wrong magnetic order, or give one to a crystal that really has none."], "caution": "The crystal's structure or ground state is in some doubt; see the notes after the results.", "values": {"mean_charges_e": {"N": -1.36, "H": 0.12, "V": 1.94, "C": 0.18, "O": -0.81, "S": 0.17, "Cl": -0.67}, "charges_of_unlike_sites_e": {"C1": 0.49, "C2": 0.02, "C3": 0.41, "C4": -0.01, "C5": -0.02, "C6": -0.03, "C7": 0.02, "C8": 0.0, "C9": 0.39, "C10": 0.51}, "mean_basin_volumes_Å3": {"N": 12.2, "H": 6.0, "V": 8.5, "C": 10.5, "O": 19.9, "S": 25.5, "Cl": 31.9}}, "structure": {"cell": {"a": 7.289, "b": 7.73, "c": 12.504, "alpha": 75.14, "beta": 78.17, "gamma": 63.14}, "sites": [["N", "2i", 0.1615, 0.4205, 0.1906], ["N", "2i", 0.3279, 0.3676, 0.3824], ["H", "2i", 0.0572, 0.2167, 0.1829], ["H", "2i", 0.0671, 0.0869, 0.8907], ["H", "2i", 0.1693, 0.6693, 0.6138], ["H", "2i", 0.2003, 0.8284, 0.4138], ["H", "2i", 0.2619, 0.5304, 0.9027], ["H", "2i", 0.2352, 0.3092, 0.6595], ["H", "2i", 0.3231, 0.1746, 0.9421], ["H", "2i", 0.3354, 0.128, 0.5054], ["V", "2i", 0.4395, 0.2097, 0.252], ["C", "2i", 0.0225, 0.3724, 0.1649], ["C", "2i", 0.0434, 0.239, 0.8776], ["C", "2i", 0.1275, 0.6107, 0.1715], ["C", "2i", 0.1543, 0.4857, 0.8822], ["C", "2i", 0.1867, 0.289, 0.9047], ["C", "2i", 0.2112, 0.584, 0.549], ["C", "2i", 0.2294, 0.6741, 0.4383], ["C", "2i", 0.2477, 0.3861, 0.5747], ["C", "2i", 0.2862, 0.5606, 0.3572], ["C", "2i", 0.3057, 0.2824, 0.4892], ["O", "2i", 0.3792, 0.0298, 0.2969], ["S", "2i", 0.3124, 0.664, 0.2136], ["Cl", "2i", 0.2333, 0.9099, 0.6913], ["Cl", "2i", 0.4273, 0.7765, 0.9325]], "relaxed_in": "r²SCAN+rVV10", "starting_structure": "a measured one from the Crystallography Open Database"}, "ground_state": {"method": "r²SCAN+rVV10", "program": "our DFT code", "energy_above_hull_meV_per_atom": 263, "magnetic_order": "antiferromagnetic", "kind_of_order_is_decided_in_this_method": false}, "notes_on_the_results": {"notes": ["The basins leave out 2% of the cell, where the density is under 0.001 electrons per bohr³.", "The remaining notes are on the crystal's structure and ground state.", "The magnetic order is undecided, since the lowest states are too close to rank with confidence.", "The gap depends on the order: in r²SCAN+rVV10 and on the same k-points, another state, with a net moment of 1.0 μB per formula unit, has a gap that is 0.13 eV narrower."]}, "run_times": {"this_property": ["Our DFT code, r²SCAN+rVV10 single point with Bader charges (50 atoms, 75 k-points, spin-polarised): 3.3 min on 16 vCPUs (Intel Xeon)."]}}